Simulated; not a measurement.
{"formula": "YRu2Zn2C", "space_group": "P4/mmm", "property": "orbital make-up of the electronic states", "method": {"name": "r²SCAN, with Löwdin's projections of the states", "program": "our DFT code", "known_error": "In our tests on 61 crystals, our DFT code and VASP agreed within 0.05 eV on a centre and 1 point on a share nine times in ten, but another choice of orbitals often changes a share by 10 to 60% of itself, and typically moves a centre by 0.1 eV, or by 0.3 for an early metal's d and 0.7 for a metal's p."}, "notes": ["Our DFT code projects the states on free atoms' orbitals, made orthogonal by Löwdin's method, and our own script averages over energy, so counts and shares are approximate.", "A shell's centre is the mean energy of the middle 80% of its filled states, over all its element's atoms, and its marks are the means around their 10% and 90% points. Its count includes its share of the bonds, so a formally empty shell has one too.", "In our tests against measurement (in arXiv:1505.05245 and arXiv:2007.11150), r²SCAN put the d states of Zn and Cd 1.6 to 3.2 eV too high.", "Energies are from the Fermi level, and states are counted down to −12 eV, or −17 for Y 4d, Zn 3d and C 2p. A shell may have gaps between its marks, so its centre is a mean and needn't be a level. Weight in a distant band can pull a mark far out, and the centre too.", "Densities of states are of both spins, and are converged to about 5%, except beside narrow peaks and in dips. Those at the Fermi level are averaged over about 0.1 eV, so beside a steep edge they take in its tail.", "The rest of the states lies in shells that aren't named, such as most elements' outer s, or in no orbital, as between the atoms. Most metals' empty p shells aren't projected on, so their neighbours' counts and shares take in part of that weight.", "The d shell of Y is wide enough to take in part of the neighbours' states, so its weight in the filled states and at the Fermi level can be too high."], "structure": {"cell": {"a": 4.069, "c": 5.419}, "sites": [["Y", "1a", 0, 0, 0], ["Ru", "2e", 0, 0.5, 0.5], ["Zn", "2h", 0.5, 0.5, 0.2177], ["C", "1b", 0, 0, 0.5]], "relaxed_in": "r²SCAN", "starting_structure": "a calculated one from the Alexandria database"}, "values": {"filled_shells": {"Y 4d": {"electrons_per_atom": 2.3, "centre_eV": -2.54, "lower_mark_eV": -6.7, "upper_mark_eV": -0.4}, "Ru 4d": {"electrons_per_atom": 7.3, "centre_eV": -2.59, "lower_mark_eV": -5.8, "upper_mark_eV": -0.6}, "Zn 3d": {"electrons_per_atom": 9.9, "centre_eV": -7.27, "lower_mark_eV": -7.7, "upper_mark_eV": -6.7}, "C 2p": {"electrons_per_atom": 3.2, "centre_eV": -4.67, "lower_mark_eV": -6.7, "upper_mark_eV": -2.1}}, "states_at_the_fermi_level_per_eV_per_atom": 0.4, "mean_states_per_eV_per_atom_in_ranges_from_the_fermi_level": {"−1.5 to 0 eV": 0.68, "−0.3 to 0 eV": 0.53, "0 to 0.3 eV": 0.36, "0 to 1.5 eV": 0.39}, "shares_at_the_fermi_level_percent": {"Ru 4d": 47, "Y 4d": 24, "C 2p": 7, "Zn 3d": 1, "the rest": 20}, "states_at_the_fermi_level_per_eV_per_atom_of_its_element": {"Y 4d": 0.58, "Ru 4d": 0.57, "Zn 3d": 0.015, "C 2p": 0.16}}, "ground_state": {"method": "r²SCAN", "program": "our DFT code", "energy_above_hull_meV_per_atom": 0, "magnetic_order": "none"}, "notes_on_the_results": {"notes": ["Within 1.5 eV of the Fermi level the density of states, per eV and atom and averaged over about 0.1 eV, is highest (0.93) at −0.65 eV. Within 1.5 eV of the Fermi level it is lowest (0.20) at +0.50 eV."]}, "run_times": {"this_property": ["Our DFT code, r²SCAN single point with density of states (6 atoms, 567 k-points, 3,072-point k-mesh for the density of states): 29 s on 4 vCPUs (AMD EPYC)."]}}